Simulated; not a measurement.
{"formula": "Sr3CoRhO6", "space_group": "C2/c", "property": "dielectric response", "method": {"name": "r²SCAN+U (U = 2.3 eV on Co) finite displacements for the vibrations and the Born charges, by forces and Berry phases, and HSE06 perturbation theory for the electronic permittivity, at 0 K, in its magnetic order", "program": "dft", "known_error": "In our tests of this method on magnetic insulators in which HSE06 gave a value, most of them with a U, the electronic permittivity was typically 5% from the measured one (12 crystals, whose mean errors reached 10%), and the static one typically 7% (15, many measured at room temperature, whose mean errors reached 21%), but no tested crystal had a moment on a 4d or 5d metal."}, "notes": ["Perturbation theory here doesn't take r²SCAN with spin, so the electronic permittivity is HSE06's, on the same structure.", "The indices and the reflectance, at normal incidence, hold well below the gap and above the vibrations, and the polarisability is by Clausius and Mossotti's relation. A single permittivity is a mean over directions, and the single index and the reflectance follow from the mean electronic permittivity. The principal indices are listed lowest first, and the birefringence is their spread.", "Tensors have x along a and y in the plane of a and b, and a Born tensor is that of the atom at its site's listed position, with a row for each direction of the field. An element's sites are numbered in the structure's order.", "The listed frequencies are harmonic, at Γ and transverse, with each degenerate set given once. Stability away from Γ wasn't calculated.", "The remaining notes are on the crystal's structure and ground state.", "r²SCAN+U can choose the wrong magnetic order, or give one to a crystal that really has none.", "With a U, an order of the d orbitals can distort a crystal far more than it really does."], "caution": "Some of these results are doubtful; see the notes after them.", "values": {"static_permittivity": 13.0, "electronic_permittivity": 4.75, "ionic_permittivity": 8.21, "refractive_index": 2.18, "principal_refractive_indices": [2.039, 2.043, 2.434], "birefringence": 0.394, "reflectance_below_the_gap": 0.138, "electronic_polarisability_Å3_per_formula_unit": 19.5, "static_permittivity_tensor": [[13.1, 0, 0.5], [0, 12.2, 0], [0.5, 0, 13.6]], "electronic_permittivity_tensor": [[5.19, 0, 0.86], [0, 4.16, 0], [0.86, 0, 4.9]], "born_charges_e": [{"site": "Sr1", "mean": 2.67, "tensor": [[2.91, 0, -0.32], [0, 2.7, 0], [-0.59, 0, 2.4]]}, {"site": "Sr2", "mean": 2.67, "tensor": [[2.28, 0.08, -0.22], [0.19, 2.91, 0.2], [-0.17, 0.3, 2.82]]}, {"site": "Co", "mean": 1.2, "tensor": [[1.19, 0, 0.07], [0, 1.05, 0], [0.12, 0, 1.36]]}, {"site": "Rh", "mean": 3.86, "tensor": [[4.29, 0.84, 2.12], [0.7, 2.76, -0.59], [2.02, -0.23, 4.52]]}, {"site": "O1", "mean": -2.02, "tensor": [[-2.4, 0.43, -0.01], [0.44, -1.7, -0.24], [0.06, -0.37, -1.97]]}, {"site": "O2", "mean": -2.27, "tensor": [[-2.04, -0.47, -0.6], [-0.58, -2.75, -0.2], [-0.36, -0.21, -2.02]]}, {"site": "O3", "mean": -2.24, "tensor": [[-2.03, -0.24, -0.11], [-0.23, -1.72, 0.66], [-0.3, 0.35, -2.98]]}], "infrared_active_frequencies_cm-1": [105, 118, 121, 125, 139, 148, 154, 156, 161, 183, 185, 198, 201, 214, 243, 277, 298, 302, 311, 334, 345, 359, 359, 391, 394, 399, 484, 503, 509, 520, 542, 565, 569], "permittivity_that_each_adds": [0.2, 0.0, 0.06, 0.05, 0.27, 0.01, 0.0, 0.04, 0.24, 1.21, 1.05, 0.9, 0.57, 0.0, 0.32, 0.0, 0.29, 0.03, 0.0, 0.35, 0.24, 0.37, 0.0, 0.21, 0.16, 0.24, 0.0, 0.18, 0.1, 0.45, 0.27, 0.32, 0.05], "other_optical_frequencies_cm-1": [69, 116, 118, 123, 133, 133, 155, 161, 167, 184, 185, 190, 203, 211, 213, 228, 255, 261, 325, 355, 357, 357, 388, 439, 533, 548, 571, 572, 593, 625], "highest_polar_longitudinal_frequency_cm-1": 657}, "structure": {"cell": {"a": 9.311, "b": 9.628, "c": 6.588, "beta": 93.9}, "sites": [["Sr", "4e", 0, 0.1147, 0.25], ["Sr", "8f", 0.1829, 0.4318, 0.3819], ["Co", "4e", 0, 0.7439, 0.25], ["Rh", "4c", 0.25, 0.25, 0], ["O", "8f", 0.0572, 0.3463, 0.0296], ["O", "8f", 0.1275, 0.0885, 0.908], ["O", "8f", 0.2295, 0.3169, 0.714]], "relaxed_in": "r²SCAN+U (U = 2.3 eV on Co)", "starting_structure": "a guess, made by putting other elements into another crystal's structure, and relaxing or resizing it with learned potentials"}, "ground_state": {"method": "r²SCAN+U", "program": "dft", "energy_above_hull_meV_per_atom": 0, "magnetic_order": "ferromagnetic", "kind_of_order_is_decided_in_this_method": false}, "notes_on_the_results": {"notes": ["Those differ slightly, which adds to the error of any difference between the runs, and can by itself fail a check.", "Of the 8.21 that the ions add to the mean permittivity, 1.21 comes from the vibration at 183 cm⁻¹ (kinetic energy 46% Sr, 26% Rh and 18% O), 1.05 from that at 185 cm⁻¹ (44% Sr, 35% Rh and 19% O) and 0.90 from that at 198 cm⁻¹ (70% Sr, 16% O and 13% Rh). The lowest vibration that adds 0.1 or more is at 105 cm⁻¹ (51% Co, 24% Rh and 17% Sr), and adds 0.20. The polar vibrations' mean frequency, weighted by what each adds and taken over inverse squares, is 213 cm⁻¹.", "The lowest optical vibration's kinetic energy is 63% Co, 25% Sr and 12% O, and the highest one's 100% O.", "Where the gap without exact exchange is narrow or closed, as it is here, HSE06's electronic permittivity can be far off.", "Whether it has a gap depends on its magnetic state, since it is a metal in at least one other that was tried.", "The structure's symmetry forbids piezoelectricity.", "For comparison, the crystal was relaxed again and calculated wholly in PBEsol, with a U of 3.32 eV on Co and 3.5 eV on Rh. Its volume there is 2.3% smaller. Its gap on the k-mesh is then 0.47 eV. That gives a mean electronic permittivity of 6.27 and a static one of 14.9, with the lowest vibration at 53 cm⁻¹. That relaxation, and any run in PBEsol with phonons or Berry phases, count in this record's times, but not in its values.", "The remaining notes are on the crystal's structure and ground state.", "The crystal's relaxation began in space group R-3c with 22 atoms in the primitive cell, and didn't keep that symmetry.", "The magnetic order is undecided, since the lowest states are too close to rank with confidence.", "The crystal has moments on Rh, which has no U, and in our tests on such compounds the gap in r²SCAN+U was typically a third of HSE06's.", "The ground state leaves out spin–orbit coupling, which is strong on Rh, and can change or remove the moments, and with them the order and any gap."]}, "run_times": {"this_property": ["r²SCAN+U finite-difference Γ-point phonons with their ground state (22 atoms, 128 k-points, spin-polarised): 35 min on 16 vCPUs (Intel Xeon).", "r²SCAN+U single point with Berry-phase polarisation, 34 runs (22 atoms, 6×6×6 k-mesh, spin-polarised): 22 s to 3.9 min each on 16 vCPUs, summing to 67 min.", "HSE06 single point (22 atoms, 30 k-points, spin-polarised): 6.4 min on 16 vCPUs (Intel Xeon).", "HSE06 DFPT permittivity and Born charges with their ground state (22 atoms, 30 k-points, further k-points of its own for the field's response, spin-polarised): 18 min on 32 vCPUs (Intel Xeon).", "PBEsol+U single point, 6 runs (22 atoms, spin-polarised): from 11 s (16 k-points, light settings) to 26 s (32 k-points) on 4 vCPUs (AMD EPYC), summing to 1.7 min.", "PBEsol+U single point (22 atoms, 128 k-points, spin-polarised): 24 s on 16 vCPUs (AMD EPYC).", "PBEsol+U search for the lowest filling of the orbitals, 2 runs (22 atoms, 12 k-points, spin-polarised, light settings): 13 s to 2.5 min each on 4 vCPUs (AMD EPYC).", "PBEsol+U relaxation, 2 runs (22 atoms, spin-polarised): 24 s (128 k-points, 2 steps) and 30 s (75 k-points, 8 steps) on 16 vCPUs (AMD EPYC).", "PBEsol+U single point (22 atoms, 16 k-points, spin-polarised, light settings): 23 s on 4 vCPUs (AMD EPYC).", "PBEsol+U single point with band energies, 3 runs (22 atoms, 128 k-points, spin-polarised): from 20 s (bands at 25 k-points) to 32 s (bands at 144 k-points) on 16 vCPUs (AMD EPYC), summing to 79 s.", "PBEsol+U DFPT Γ-point phonons, permittivity and Born charges with their ground state (22 atoms, 128 k-points, 128-point k-mesh for the field's response in a reduced basis, spin-polarised): 2.1 h on 32 vCPUs (Intel Xeon).", "Together these used 106 vCPU-hours."]}}